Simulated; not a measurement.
{"formula": "Ga2AlTe3", "space_group": "C2/m", "property": "refractive index and optical absorption", "method": {"name": "r²SCAN+rVV10 by independent particles, moved to HSE06's gap, without excitons, local fields, phonons or spin–orbit coupling", "program": "dft", "known_error": "In our tests on 54 crystals with direct gaps over 1.2 eV, it missed the refractive index measured below the gap by 3% on average, while Abbe numbers were about a quarter too high, and absorption near the edge was often only half the measured."}, "notes": ["Local fields would lower the index and the absorption most for light polarised perpendicular to its layers. In our tests on four layered semiconductors, that index less the one within the layers was 0.2 to 0.6 too high, so a large birefringence may be half the real one, and a small one many times too small or of the wrong sign. If p, d or f levels of Te form a band edge, spin–orbit coupling mixes them, which can brighten a weak or forbidden transition, though not one that parity forbids, and can shrink the spread between polarisations.", "The onsets share the error of HSE06's gap. In our tests on 150 semiconductors to which it gave 1 to 4 eV, HSE06 missed the measured gap by 0.3 eV on average, and was up to about 1 eV too narrow in ionic ones.", "Coordinates of k are in the reciprocal axes of the conventional cell.", "The remaining notes are on the crystal's structure and ground state.", "The gap in r²SCAN+rVV10 is typically 20 to 30% too narrow, by our tests."], "caution": "Some of these results are doubtful; see the notes after them.", "structure": {"cell": {"a": 17.776, "b": 4.091, "c": 10.638, "beta": 106.62}, "sites": [["Ga", "4i", 0.0625, 0, 0.0847], ["Ga", "4i", 0.3576, 0, 0.5861], ["Al", "4i", 0.2568, 0, 0.7044], ["Te", "4i", 0.0433, 0, 0.3246], ["Te", "4i", 0.342, 0, 0.3282], ["Te", "4i", 0.3471, 0, 0.9498]], "relaxed_in": "r²SCAN+rVV10", "starting_structure": "a calculated one, made by putting other elements into a structure from the Materials Project or the Crystallography Open Database and relaxing it with the learned potential PET-OMat"}, "values": {"refractive_index_at_long_wavelengths": 2.88, "electronic_permittivity": 8.29, "refractive_index_at_589_nm": 3.28, "refractive_index_at_589_nm_by_polarisation": {"at 35° from a": 3.19, "along b": 3.26, "at 51° from c": 3.38}, "birefringence_at_long_wavelengths": 0.117, "birefringence_at_589_nm": 0.19, "abbe_number": null, "onset_of_direct_absorption_at_1_per_μm_eV": 2.12, "onset_above_band_gap_eV": 0.21, "onset_of_direct_absorption_at_10_per_μm_eV": 2.9, "direct_absorption_at_589_nm_per_μm": 0.96, "efficiency_of_an_ideal_solar_cell_0.5_μm_thick_by_direct_absorption_percent": 18.6}, "ground_state": {"method": "r²SCAN+rVV10", "program": "dft", "energy_above_hull_meV_per_atom": 0, "magnetic_order": "none"}, "notes_on_the_results": {"notes": ["Every transition is moved up by 0.37 eV, which makes the least direct gap 1.97 eV, as in HSE06. The band gap in HSE06 is 1.91 eV, and without phonons nothing is absorbed between the two.", "The transition across r²SCAN+rVV10's least direct gap, at a point near k = (0.72, 0, 0.18), is weak: its Kane energy 2|p|²/m is 0.66 eV, as a mean over polarisations. The first transition at that point whose mean Kane energy is 1 eV or more lies 0.32 eV higher.", "Some polarisation reaches 1 per μm at 2.00 eV, and at 2.53 eV all of them do, a spread of 0.53 eV. The first polarisation lies nearly perpendicular to the bc plane and the last along b, 90° apart.", "Up to 9 eV, the mean ε₂, smoothed, has a peak of 18 at 4.5 eV.", "Light of 589 nm lies above the direct gap, so the index there is the real part of a complex one, which we haven't tested and which can change fast with the wavelength. The mean index rises by 0.3259 from 656 to 486 nm, for an Abbe number of 7.0, which doesn't count, since the crystal absorbs at or near those wavelengths.", "Sunlight (AM1.5G) offers 16.7 mA/cm² above the band gap of 1.91 eV, of which a film 500 nm thick on a mirror, with no reflection at its front, absorbs 12.6 by direct transitions. With only the radiative loss of a perfect absorber with that gap, a film's efficiency would be 18.6%.", "Spin–orbit coupling, which is left out, narrows the least direct gap by 0.07 eV, and may move the onsets by as much."]}, "run_times": {"this_property": ["HSE06 single point with band energies (12 atoms, 36 k-points, bands at 7 k-points): 40 s on 16 vCPUs (AMD EPYC).", "r²SCAN+rVV10 single point with independent-particle optics, 2 runs (12 atoms, 60 k-points): 34 s (1 k-point for the optics, 24 empty bands) and 9.9 min (65 empty bands) on 4 vCPUs (AMD EPYC).", "Together these used 53 vCPU-minutes."]}}